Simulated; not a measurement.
{"material": "amorphous Si₇₅La₂₅ oxynitride with 67% N", "nominal_atomic_percent": {"La": 10.4, "N": 39.14, "O": 19.28, "Si": 31.19}, "how_its_cells_were_made": "The learned potential PET-MAD-S 1.6 cooled 6 melts of about 100 atoms (starting temperature 3600 to 4100 K) at 79 to 89 K/ps, with its pressure corrected to DFT's, to 45% of their starting temperature, and then to 300 K in a few ps. VASP, in r²SCAN+rVV10 without spin, then relaxed each glass's atoms and volume at 0 K. Springs kept the hot anions from pairing. So fast a quench leaves more disorder than a real glass has, and the composition may really crystallise or unmix.", "cell": "Number 4 of 6. One cell's values scatter about the glass's.", "atoms_in_the_cell": {"La": 11, "N": 39, "O": 20, "Si": 31}, "structure": {"method": "A learned potential's quench, last relaxed in r²SCAN+rVV10 by our DFT code.", "cubic_cell_side_angstrom": 10.995, "positions_angstrom": {"La": [[9.77, 3.33, 10.19], [7.98, 9.08, 3.15], [9.78, 6.85, 0.59], [4.19, 10.86, 10.78], [2.19, 2.85, 8.09], [5.45, 7.11, 5.74], [7.9, 3.52, 6.45], [6.76, 5.01, 3.15], [1.88, 3.02, 1.65], [7.51, 6.7, 8.81], [0.54, 9.54, 5.19]], "N": [[9.63, 10.11, 7.75], [5.34, 1.11, 4.35], [10.14, 5.6, 5.27], [7.45, 5.75, 6.64], [4.32, 1.64, 9.11], [10.94, 2.83, 3.04], [10.16, 1.25, 0.44], [9.36, 0.58, 3.19], [5.04, 9.01, 8.85], [1.3, 0.48, 3.93], [2.84, 7.28, 9.34], [1.18, 6.38, 7.33], [6.09, 9.38, 0.43], [10.61, 7.65, 3.11], [3.29, 5.56, 0.85], [7.05, 10.9, 9.3], [3.38, 8.36, 6.66], [0.78, 0.82, 7.5], [5.26, 10.76, 6.94], [8.31, 2.96, 4.2], [1.17, 7.49, 0.76], [9.41, 5.12, 2.5], [4.55, 4.28, 9.59], [5.47, 1.58, 1.37], [6.96, 2.57, 10.17], [5.94, 4.34, 1.08], [8.2, 6.92, 4.28], [6.33, 2.27, 7.78], [10.02, 1.23, 5.55], [8.76, 8.95, 10.36], [0.4, 10.29, 9.83], [8.29, 2.71, 1.56], [7.18, 8.8, 7.15], [3.83, 2.22, 6.39], [0.83, 5.37, 10.1], [9.04, 1.86, 8.23], [2.95, 10.53, 8.6], [1.84, 0.5, 1.06], [5.44, 6.75, 10.57]], "O": [[9.19, 9.47, 5.16], [5.62, 3.82, 5.02], [7.49, 0.51, 5.53], [3.74, 10.92, 2.6], [8.75, 5.39, 10.19], [1.12, 3.84, 6.26], [3.73, 2.61, 3.38], [4.67, 6.0, 3.5], [1.08, 8.99, 7.6], [9.41, 7.59, 6.84], [2.25, 6.75, 3.13], [10.25, 5.01, 7.87], [1.17, 2.13, 10.2], [7.94, 10.93, 1.09], [7.06, 7.25, 1.76], [4.38, 7.87, 1.77], [6.07, 9.42, 4.56], [5.2, 6.55, 7.93], [1.73, 9.23, 2.88], [10.48, 7.6, 9.19]], "Si": [[0.61, 0.68, 10.88], [7.5, 10.01, 10.78], [10.91, 1.4, 3.98], [2.05, 6.44, 10.77], [2.18, 7.7, 7.71], [8.99, 1.1, 1.56], [0.16, 6.14, 8.74], [7.49, 1.52, 8.88], [0.29, 5.16, 6.46], [10.1, 0.83, 7.29], [5.79, 7.83, 0.9], [2.09, 10.81, 2.58], [6.35, 9.84, 8.13], [8.76, 9.11, 6.69], [3.66, 6.5, 2.34], [6.62, 2.78, 0.88], [1.32, 10.49, 8.37], [4.56, 7.35, 9.19], [5.98, 10.86, 5.27], [1.17, 7.75, 2.39], [5.44, 2.92, 9.3], [9.76, 6.28, 3.7], [9.34, 3.46, 2.87], [10.06, 9.31, 9.31], [4.85, 5.1, 0.02], [4.58, 2.6, 4.93], [4.68, 1.27, 2.8], [3.93, 9.64, 7.63], [8.58, 1.3, 4.57], [4.82, 1.44, 7.49], [8.72, 6.47, 5.85]]}}, "density": {"method": "The volume that VASP's r²SCAN+rVV10 gave after the learned potential's quench.", "known_error": "It was 4% from the measured density (root mean square) in 45 oxide glasses and dense films.", "g_per_cm3": 4.08}, "thermal_conductivity": {"method": "Calculated by the harmonic theory of Allen and Feldman, in r²SCAN+rVV10 without spin, by our plane-wave PAW DFT code. That relaxed the cell's atoms again at its volume, to 0.003 eV/Å, and found its force constants by perturbation theory, at 500 eV and Γ. They were interpolated to 4×4×4 wavevectors, with the long-ranged forces of the Born charges. A mode's diffusivity sums its couplings to the others by the heat flux, and we gave that sum's delta function a Gaussian's standard deviation of 1.5 meV, which is four spacings of the lower half of the modes. The modes have Bose–Einstein statistics, and the structure is frozen at every temperature. Anharmonicity, the long free paths of sound waves, any electrons' heat and a film's interfaces are left out.", "known_error": "It usually reads low, and it failed its check on films. For about 55 bulk oxide glasses at room temperature, it gave a median 0.8 of the measured value, and 0.65 to 1.1 for eight in ten. About a quarter of those were measured as diffusivities, which we multiplied by our own heat capacities. For 19 oxide and nitride films the median was 0.8 too, but that range was 0.5 to 1.6, and it predicted the changes between one laboratory's films no better than assuming none. In–Zn and In–Ga–Zn oxides read 0.45 to 0.75, and no oxide of Hf or Zr could be checked. Other temperatures are nearly unchecked, and the cold values can be much lower still, as Si₃N₄'s was at 100 K.", "at_300_k_w_per_m_k": 0.759, "along_x_y_and_z_at_300_k_w_per_m_k": [0.798, 0.687, 0.791], "by_temperature_w_per_m_k": {"100 K": 0.321, "150 K": 0.478, "200 K": 0.599, "250 K": 0.69, "300 K": 0.759, "400 K": 0.851, "500 K": 0.908, "600 K": 0.943}}, "dielectric_response": {"method": "Perturbation theory in r²SCAN+rVV10 by our DFT code, on a shifted 2×2×2 mesh, with the ions' part from the harmonic modes at Γ. One soft mode can dominate that part in a cell.", "known_error": "These weren't themselves checked against measurements. In 356 oxide cells both constants were a median 2% above those of a method in VASP, whose static constant erred by about 25% against measured oxides. That one was 1.6 to 1.8 times too high for five of nine films with much La or Zr, and only 0.4 to 0.6 of the four highest measured constants, those of Nb₂O₅, SrTa₂O₆, LaLuO₃ and a bismuth borate.", "electronic_dielectric_constant": 4.08, "static_dielectric_constant": 13.9, "mean_born_charges_e": {"La": 4.05, "N": -2.52, "O": -2.17, "Si": 3.13}}, "run_times": ["r²SCAN+rVV10 relaxation, perturbation theory with a field and Allen–Feldman sums in our DFT code (101 atoms): 447 s on 16 vCPUs (AMD EPYC)."]}